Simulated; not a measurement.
{"material": "amorphous Ta₅₃Bi₄₇ oxide", "nominal_atomic_percent": {"Bi": 15.51, "O": 67.0, "Ta": 17.49}, "how_its_cells_were_made": "The learned potential PET-MAD-S 1.6 cooled 6 melts of about 101 atoms (starting temperature 4100 to 4500 K) at 91 to 99 K/ps, with its pressure corrected to DFT's, to 45% of their starting temperature, and then to 300 K in a few ps. VASP, in r²SCAN+rVV10 without spin, then relaxed each glass's atoms and volume at 0 K. Springs kept the hot anions from pairing. So fast a quench leaves more disorder than a real glass has, and the composition may really crystallise or unmix.", "cell": "Number 2 of 6. One cell's values scatter about the glass's.", "atoms_in_the_cell": {"Bi": 15, "O": 65, "Ta": 17}, "structure": {"method": "A learned potential's quench, last relaxed in r²SCAN+rVV10 by our DFT code.", "cubic_cell_side_angstrom": 11.301, "positions_angstrom": {"Bi": [[1.64, 10.95, 10.83], [1.6, 10.8, 3.41], [0.84, 2.95, 0.32], [5.53, 4.7, 2.15], [8.96, 1.01, 2.61], [2.72, 6.19, 0.51], [7.81, 3.44, 5.39], [7.39, 6.98, 10.22], [5.56, 9.91, 1.57], [10.56, 7.66, 5.2], [3.02, 1.06, 7.31], [8.65, 3.48, 0.24], [11.04, 7.95, 9.44], [6.23, 6.25, 5.81], [1.91, 5.38, 6.91]], "O": [[6.06, 10.63, 5.46], [4.24, 4.58, 0.26], [9.12, 8.74, 10.23], [7.0, 6.01, 3.78], [3.99, 9.5, 7.22], [7.08, 4.77, 10.64], [3.96, 6.08, 2.63], [6.64, 8.3, 5.96], [1.71, 1.09, 5.63], [4.32, 1.66, 5.58], [4.46, 2.71, 2.53], [9.43, 6.26, 9.57], [1.95, 4.63, 10.21], [10.54, 9.39, 7.16], [0.08, 9.01, 3.66], [10.14, 1.22, 6.43], [5.18, 2.52, 9.56], [9.26, 3.56, 7.7], [10.31, 6.06, 3.66], [3.41, 10.65, 1.2], [7.38, 5.55, 8.2], [7.26, 1.56, 4.54], [10.43, 2.74, 1.77], [0.72, 4.72, 1.55], [9.75, 7.77, 1.64], [11.25, 5.91, 7.57], [3.15, 2.17, 11.05], [0.73, 7.66, 0.02], [7.59, 2.3, 9.68], [8.95, 4.87, 2.04], [4.94, 0.35, 2.88], [5.7, 8.27, 8.54], [0.79, 10.04, 1.44], [1.46, 6.67, 5.2], [6.56, 3.12, 7.15], [1.01, 1.08, 8.63], [5.33, 0.74, 0.2], [5.82, 3.71, 4.32], [3.11, 8.9, 3.99], [8.81, 10.41, 5.13], [0.42, 3.14, 6.87], [10.73, 3.03, 9.88], [5.54, 0.04, 8.4], [2.68, 9.67, 9.56], [9.69, 0.28, 0.55], [2.58, 7.02, 8.16], [2.94, 3.03, 8.14], [11.2, 10.08, 10.02], [4.08, 7.52, 10.6], [9.57, 0.53, 8.76], [9.81, 3.06, 4.27], [1.6, 7.13, 2.5], [1.99, 1.39, 2.01], [7.79, 10.14, 7.72], [7.45, 10.54, 2.67], [7.25, 6.96, 1.18], [8.89, 6.12, 6.18], [0.91, 3.64, 4.14], [5.79, 8.66, 3.32], [8.55, 8.1, 3.99], [4.85, 4.89, 8.86], [7.55, 2.29, 1.57], [11.18, 0.76, 3.84], [7.41, 10.78, 10.5], [4.14, 6.5, 5.42]], "Ta": [[9.32, 10.67, 10.31], [0.23, 8.24, 1.82], [9.35, 10.73, 6.87], [3.6, 3.73, 9.82], [9.4, 5.4, 7.8], [3.76, 1.29, 1.39], [6.28, 0.9, 9.9], [3.75, 8.26, 8.9], [8.41, 6.66, 2.6], [10.8, 4.3, 2.98], [6.52, 3.9, 8.84], [7.18, 9.49, 4.28], [10.82, 2.11, 8.25], [0.18, 2.13, 5.13], [5.4, 1.8, 4.15], [2.98, 7.12, 4.03], [5.85, 9.76, 7.18]]}}, "density": {"method": "The volume that VASP's r²SCAN+rVV10 gave after the learned potential's quench.", "known_error": "It was 4% from the measured density (root mean square) in 45 oxide glasses and dense films.", "g_per_cm3": 8.34}, "thermal_conductivity": {"method": "Calculated by the harmonic theory of Allen and Feldman, in r²SCAN+rVV10 without spin, by our plane-wave PAW DFT code. That relaxed the cell's atoms again at its volume, to 0.003 eV/Å, and found its force constants by perturbation theory, at 500 eV and Γ. They were interpolated to 4×4×4 wavevectors, with the long-ranged forces of the Born charges. A mode's diffusivity sums its couplings to the others by the heat flux, and we gave that sum's delta function a Gaussian's standard deviation of 0.97 meV, which is four spacings of the lower half of the modes. The modes have Bose–Einstein statistics, and the structure is frozen at every temperature. Anharmonicity, the long free paths of sound waves, any electrons' heat and a film's interfaces are left out.", "known_error": "It usually reads low, and it failed its check on films. For about 55 bulk oxide glasses at room temperature, it gave a median 0.8 of the measured value, and 0.65 to 1.1 for eight in ten. About a quarter of those were measured as diffusivities, which we multiplied by our own heat capacities. For 19 oxide and nitride films the median was 0.8 too, but that range was 0.5 to 1.6, and it predicted the changes between one laboratory's films no better than assuming none. In–Zn and In–Ga–Zn oxides read 0.45 to 0.75, and no oxide of Hf or Zr could be checked. Other temperatures are nearly unchecked, and the cold values can be much lower still, as Si₃N₄'s was at 100 K.", "at_300_k_w_per_m_k": 0.579, "along_x_y_and_z_at_300_k_w_per_m_k": [0.593, 0.52, 0.625], "by_temperature_w_per_m_k": {"100 K": 0.309, "150 K": 0.409, "200 K": 0.485, "250 K": 0.54, "300 K": 0.579, "400 K": 0.629, "500 K": 0.658, "600 K": 0.674}}, "dielectric_response": {"method": "Perturbation theory in r²SCAN+rVV10 by our DFT code, on a shifted 2×2×2 mesh, with the ions' part from the harmonic modes at Γ. One soft mode can dominate that part in a cell.", "known_error": "These weren't themselves checked against measurements. In 356 oxide cells both constants were a median 2% above those of a method in VASP, whose static constant erred by about 25% against measured oxides. That one was 1.6 to 1.8 times too high for five of nine films with much La or Zr, and only 0.4 to 0.6 of the four highest measured constants, those of Nb₂O₅, SrTa₂O₆, LaLuO₃ and a bismuth borate.", "electronic_dielectric_constant": 4.84, "static_dielectric_constant": 28.8, "mean_born_charges_e": {"Bi": 4.54, "O": -2.6, "Ta": 5.93}}, "run_times": ["r²SCAN+rVV10 relaxation, perturbation theory with a field and Allen–Feldman sums in our DFT code (97 atoms): 597 s on 16 vCPUs (AMD EPYC)."]}